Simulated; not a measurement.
{"material": "TiCu on ZnO(0001)", "family": "contacts to zinc oxide and gallium oxide", "design": {"semiconductor": "ZnO", "face": "(0001)", "contact": "TiCu"}, "name": "TiCu on ZnO(0001)", "semiconductor": "ZnO", "semiconductor_face": "(0001)", "contact": "TiCu", "contact_structure": "relaxed from COD 1524654", "contact_space_group": "P4/nmm", "spin": "none, so any magnetic order is left out", "terminating_element": null, "segregated_element": null, "method": "Periodic cells of alternating semiconductor and contact, each with two interfaces and its own orientation of the contact, which takes the strain. The learned potential PET-MAD chose each cell's endings and arrangement. Our DFT code then relaxed all but the semiconductor's middle in r²SCAN (PAW, 480 eV). A barrier joins r²SCAN's Fermi level to the bulk's HSE06 band edges through the electrostatic potential in that middle, with spin–orbit coupling in the valence edge. It is the named face's, and the interface energy is the mean of that face's and the opposite one's. The interface energy is against the bulk semiconductor and the strained contact, whose strain energy is the learned potential's, at the chemical potentials given, which are in the middle of any range that is left free, and against the pure element for any added atoms. That with no reservoir has each cell at the potentials that favour it least, of those that the two crystals allow. A relaxation has settled once its forces are under 0.12 eV/Å and the next step promises under 0.03 eV, or once they are under 0.35 eV/Å and two steps have gained under 0.03 eV.", "check_against_measurements": {"summary": "This method failed its comparison with measurements on such contacts. Against published electron barriers of 28 contacts on ZnO and β-Ga₂O₃, it was 0.57 eV off (root mean square), and 0.28 eV too low on average. The difference between two contacts was 0.75 eV off, which is worse than the 0.25 eV of predicting none, as it makes barriers vary with the metal far more than measured ones do. Compounds and interface energies are unchecked. That comparison came before the search was made to favour stoichiometric faces, and a rerun of most of its cases was still worse than predicting none. The calculated gaps of ZnO and β-Ga₂O₃ are only 2.50 and 4.19 eV, against a measured 3.35 (as quoted in Allen's thesis, University of Canterbury, 2008) and 4.88 (as quoted by Mock et al., Physical Review B 96, 245205, 2017), so hole barriers are probably too low. So these values are this method's, and aren't known to be a real contact's.", "properties": {}}, "notes": ["on this polar face the barrier is rough, as the potential's slope in the semiconductor's middle is followed in a straight line to the face", "every interface is clean and at 0 K; the search lets the outer 3 to 4 Å of each crystal mix, which for a reactive metal can take up most or all of the contact, as that may be only 11 Å thick", "the search is short and can miss the lowest arrangement, and the barriers have no image lowering or band bending", "the k-mesh is shifted to leave out the zone's centre, so states at a band's very edge aren't sampled; a negative barrier means that the Fermi level lies in the band, and its size is rough", "VASP supplied the band edges' small steps from the k-mesh to the true extrema, and the spin–orbit shift", "in choosing the cells, any more or less O than a stoichiometric face has was priced at whichever end of the semiconductor's range of chemical potentials favours it least", "the search could add or remove outer atoms, so the element that meets the contact needn't be the one that usually ends this face"], "caution": "Some of these results are doubtful; see the notes after them.", "electron_barrier_eV": -0.79, "hole_barrier_eV": 3.29, "hse06_band_gap_eV": 2.5, "interface_energy_J_per_m2": -3.31, "interface_energy_with_no_reservoir_J_per_m2": -1.34, "values_are": "means over the cells", "cells_without_a_result": 0, "barrier_standard_error_eV": 0.27, "barrier_standard_error_is": "from the 0.27 eV by which such a contact's cells usually scatter", "chemical_potentials_against_the_elements_eV": {"Zn": -1.64, "O": -1.64, "Ti": -0.15, "Cu": -0.15}, "cells": [{"contact_face": "(100)", "contact_strains_percent": [4.5, -4.4], "area_angstrom2": 36.3, "formula": "Cu15O37Ti20Zn32", "electron_barrier_eV": -0.79, "hole_barrier_eV": 3.29, "interface_energy_J_per_m2": -3.31, "rough_electron_barrier_at_the_opposite_face_eV": 0.56, "depth_of_the_deepest_atom_whose_bonding_differs_from_the_bulks_angstrom": 5.1, "k_mesh": [6, 6, 1], "largest_force_eV_per_angstrom": 0.076, "relaxation_settled": true, "thickest_mixed_layer_angstrom": 1.2, "contact_atoms": 35, "contact_atoms_over_3.6_angstrom_from_the_semiconductors": 16, "structure_from_the_learned_potential": {"lattice_angstrom": [[6.478, 0.0, 0.0], [-3.239, 5.61, 0.0], [-3.783, 0.499, 36.457]], "species": ["Cu", "Cu", "Ti", "Ti", "Cu", "Ti", "O", "O", "Ti", "Ti", "Ti", "O", "O", "O", "Zn", "Zn", "Zn", "Zn", "O", "O", "O", "O", "Zn", "Zn", "Zn", "Zn", "O", "O", "O", "O", "Zn", "Zn", "Zn", "Zn", "O", "O", "O", "O", "Zn", "Zn", "Zn", "Zn", "O", "O", "O", "O", "Zn", "Zn", "Zn", "Zn", "O", "O", "O", "O", "Zn", "Zn", "Zn", "Zn", "O", "O", "O", "O", "Zn", "Zn", "Zn", "Zn", "Zn", "Zn", "Zn", "Zn", "O", "O", "O", "Ti", "O", "O", "O", "Ti", "Ti", "Ti", "O", "O", "Cu", "Cu", "Cu", "Ti", "Ti", "Cu", "Cu", "Ti", "Cu", "Ti", "Ti", "Ti", "Cu", "Cu", "Ti", "Ti", "Cu", "Cu", "Ti", "Ti", "Cu", "Cu"], "cartesian_positions_angstrom": [[3.134, 2.273, -15.229], [-1.948, 4.698, -15.234], [5.641, 0.513, -15.077], [0.838, 3.41, -15.08], [1.71, 0.968, -13.939], [4.902, 2.874, -13.521], [5.226, 0.998, -13.117], [0.21, 3.529, -13.126], [0.416, 5.463, -12.881], [3.345, 5.443, -12.296], [1.893, 2.926, -12.303], [3.676, 3.574, -12.261], [-3.041, 5.724, -10.514], [1.688, 2.688, -10.521], [1.38, 4.878, -10.16], [-1.347, 4.488, -10.058], [3.414, 1.579, -10.087], [-0.27, 2.106, -10.021], [1.606, 4.691, -8.226], [-1.607, 4.671, -8.114], [3.251, 1.846, -8.145], [-0.012, 1.886, -8.088], [3.236, 5.61, -7.555], [1.636, 2.818, -7.561], [-1.637, 2.803, -7.455], [0.01, 5.596, -7.452], [-0.005, -0.0, -5.57], [4.852, 2.805, -5.507], [0.003, 5.608, -5.512], [1.624, 2.812, -5.576], [1.632, 4.668, -4.898], [3.224, 1.875, -4.894], [-1.635, 4.681, -4.896], [0.012, 1.867, -4.912], [1.619, 4.675, -2.929], [3.239, 1.87, -2.929], [-1.619, 4.675, -2.929], [0.0, 1.87, -2.929], [0.0, 0.0, -2.296], [4.858, 2.805, -2.296], [0.0, 5.61, -2.296], [1.619, 2.805, -2.296], [0.0, 0.0, -0.316], [4.858, 2.805, -0.316], [0.0, 5.61, -0.316], [1.619, 2.805, -0.316], [1.619, 4.675, 0.316], [3.239, 1.87, 0.316], [-1.619, 4.675, 0.316], [0.0, 1.87, 0.316], [1.619, 4.675, 2.296], [3.239, 1.87, 2.296], [-1.619, 4.675, 2.296], [0.0, 1.87, 2.296], [0.0, 0.0, 2.929], [4.858, 2.805, 2.929], [0.0, 5.61, 2.929], [1.619, 2.805, 2.929], [0.008, 0.006, 4.906], [4.859, 2.816, 4.92], [-0.015, 5.608, 4.944], [1.618, 2.783, 4.943], [1.63, 4.678, 5.489], [3.259, 1.874, 5.54], [-1.632, 4.674, 5.627], [-0.008, 1.862, 5.599], [0.438, -1.11, 7.834], [-1.144, 1.603, 7.783], [1.263, 2.559, 7.792], [-0.356, 5.315, 7.817], [1.61, 4.558, 7.523], [3.255, 1.748, 7.657], [5.22, 1.039, 9.69], [1.778, 4.786, 10.432], [-0.219, 5.443, 9.847], [3.511, 4.023, 9.741], [1.42, 2.717, 9.842], [3.465, 2.003, 10.27], [0.143, 1.93, 10.959], [-1.44, 4.818, 11.15], [-1.448, 2.923, 11.219], [0.085, 0.047, 11.54], [0.655, 5.635, 12.645], [2.19, 1.582, 12.633], [4.4, 2.506, 13.132], [-0.225, 0.397, 13.477], [0.948, 3.367, 13.669], [-1.158, 4.69, 13.934], [0.978, 5.532, 15.152], [1.94, 1.202, 15.216], [-0.819, 2.433, 15.236], [3.392, 3.758, 15.208], [1.186, 3.339, 16.732], [-0.356, 0.475, 16.741], [-1.035, 4.626, 16.662], [3.85, 1.781, 16.868], [1.843, 1.064, 18.284], [-2.998, 3.887, 18.272], [0.9, 5.376, 18.322], [-0.725, 2.556, 18.307], [1.311, 3.257, 19.811], [-0.42, 0.516, 19.92], [-1.055, 4.618, 19.706], [3.823, 1.812, 19.851]]}, "structure_relaxed_in_r2scan": {"lattice_angstrom": [[6.478, 0.0, 0.0], [-3.239, 5.61, 0.0], [-3.689, 0.456, 36.439]], "species": ["Cu", "Cu", "Ti", "Ti", "Cu", "Ti", "O", "O", "Ti", "Ti", "Ti", "O", "O", "O", "Zn", "Zn", "Zn", "Zn", "O", "O", "O", "O", "Zn", "Zn", "Zn", "Zn", "O", "O", "O", "O", "Zn", "Zn", "Zn", "Zn", "O", "O", "O", "O", "Zn", "Zn", "Zn", "Zn", "O", "O", "O", "O", "Zn", "Zn", "Zn", "Zn", "O", "O", "O", "O", "Zn", "Zn", "Zn", "Zn", "O", "O", "O", "O", "Zn", "Zn", "Zn", "Zn", "Zn", "Zn", "Zn", "Zn", "O", "O", "O", "Ti", "O", "O", "O", "Ti", "Ti", "Ti", "O", "O", "Cu", "Cu", "Cu", "Ti", "Ti", "Cu", "Cu", "Ti", "Cu", "Ti", "Ti", "Ti", "Cu", "Cu", "Ti", "Ti", "Cu", "Cu", "Ti", "Ti", "Cu", "Cu"], "cartesian_positions_angstrom": [[3.093, 2.312, -15.218], [-2.008, 4.693, -15.217], [5.55, 0.501, -15.059], [0.788, 3.472, -15.057], [1.779, 0.916, -13.931], [4.843, 2.89, -13.469], [5.242, 1.003, -13.138], [0.196, 3.489, -13.137], [0.43, 5.441, -12.736], [3.326, 5.445, -12.234], [1.873, 2.912, -12.243], [3.624, 3.592, -12.208], [-2.947, 5.72, -10.489], [1.694, 2.588, -10.501], [1.288, 4.861, -10.163], [-1.267, 4.535, -10.074], [3.544, 1.653, -10.108], [-0.336, 2.088, -9.982], [1.62, 4.686, -8.221], [-1.582, 4.669, -8.1], [3.27, 1.845, -8.125], [-0.001, 1.883, -8.046], [3.256, 5.598, -7.58], [1.654, 2.81, -7.585], [-1.628, 2.811, -7.454], [0.026, 5.603, -7.462], [0.0, -0.004, -5.562], [4.858, 2.807, -5.486], [0.01, 5.607, -5.499], [1.63, 2.812, -5.567], [1.638, 4.668, -4.914], [3.228, 1.876, -4.91], [-1.628, 4.685, -4.912], [0.018, 1.865, -4.934], [1.619, 4.675, -2.929], [3.239, 1.87, -2.929], [-1.619, 4.675, -2.929], [0.0, 1.87, -2.929], [0.0, 0.0, -2.296], [4.858, 2.805, -2.296], [0.0, 5.61, -2.296], [1.619, 2.805, -2.296], [0.0, 0.0, -0.316], [4.858, 2.805, -0.316], [0.0, 5.61, -0.316], [1.619, 2.805, -0.316], [1.619, 4.675, 0.316], [3.239, 1.87, 0.316], [-1.619, 4.675, 0.316], [0.0, 1.87, 0.316], [1.619, 4.675, 2.296], [3.239, 1.87, 2.296], [-1.619, 4.675, 2.296], [0.0, 1.87, 2.296], [0.0, 0.0, 2.929], [4.858, 2.805, 2.929], [0.0, 5.61, 2.929], [1.619, 2.805, 2.929], [0.013, 0.026, 4.906], [4.863, 2.835, 4.917], [-0.029, 5.594, 4.921], [1.611, 2.776, 4.919], [1.629, 4.68, 5.462], [3.258, 1.87, 5.52], [-1.639, 4.687, 5.672], [-0.011, 1.882, 5.631], [0.405, -1.15, 7.902], [-1.173, 1.532, 7.82], [1.272, 2.566, 7.792], [-0.339, 5.32, 7.856], [1.608, 4.547, 7.454], [3.246, 1.724, 7.546], [5.189, 1.018, 9.676], [1.732, 4.823, 10.557], [-0.236, 5.449, 9.855], [3.484, 4.106, 9.783], [1.44, 2.685, 9.774], [3.38, 1.946, 10.353], [0.141, 2.016, 10.96], [-1.487, 4.788, 11.18], [-1.514, 2.887, 11.171], [0.08, 0.131, 11.571], [0.621, 5.749, 12.737], [2.137, 1.639, 12.557], [4.353, 2.604, 13.103], [-0.238, 0.418, 13.487], [0.938, 3.399, 13.617], [-1.175, 4.691, 13.954], [0.995, 5.454, 15.223], [2.005, 1.226, 15.174], [-0.807, 2.425, 15.198], [3.397, 3.724, 15.216], [1.201, 3.298, 16.735], [-0.291, 0.463, 16.718], [-1.024, 4.612, 16.656], [3.892, 1.763, 16.861], [1.876, 1.05, 18.26], [-2.978, 3.873, 18.257], [0.939, 5.355, 18.282], [-0.705, 2.528, 18.308], [1.355, 3.23, 19.802], [-0.4, 0.499, 19.857], [-1.008, 4.597, 19.681], [3.834, 1.794, 19.879]]}}], "notes_on_the_results": {"notes": ["in cell 1 one or more of the contact's atoms have at least four O neighbours, as in their oxide, which the mixed layer's thickness can miss; the barrier is that of this reacted interface", "in cell 1 the two interfaces together hold much more O than the semiconductor's formula gives, as the search could add and remove atoms; a real contact with less O to draw on could have another barrier", "at electron barriers under 0.37 eV the Fermi level is inside r²SCAN's own conduction band, whose electrons may hold the barrier up", "a negative interface energy may mean that the two crystals gain by reacting, or may come from where a free chemical potential was put in its range. The barrier is that of the arrangements found, and another search could give a different one", "the search could add or remove atoms at the chemical potentials given, as if from a reservoir, and the interface energy includes what that gained; had the two crystals been their only source, with pure elements left over, the same cells would give −1.34 J/m², or less if those elements reacted in turn"]}, "run_times": ["structure search with the learned potential PET-MAD (104 atoms): 558 s on 16 vCPUs (AMD EPYC).", "r²SCAN relaxation in our DFT code (104 atoms): 74 s on 16 vCPUs (Intel Xeon).", "r²SCAN single point in our DFT code (104 atoms): 486 s on 16 vCPUs (AMD EPYC)."]}